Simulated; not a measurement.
{"formula": "Mg8B5N10I", "space_group": "Imma", "property": "point defect", "of": {"defect": "I on N's site", "site": ["N", "16j", 0.1431, 0.1152, 0.0972]}, "method": {"name": "DD-RSH-CAM supercell at one k-point, with the atoms held where r²SCAN left them after a search in PBEsol, and corrected for its size", "program": "VASP 6.6.1, with our DFT code for the band gap and the permittivities, and pydefect 0.10.1 for the correction"}, "notes": ["VASP then ran DD-RSH-CAM on three of the defect's structures and on the perfect cell, with the atoms held. Those are the states that were stable in r²SCAN or might become so, and the hybrid hasn't tested any other charge. The valence-band top is the perfect cell's highest level, moved by r²SCAN's step from its k-point to the true top, and the gap of 5.4 eV is DD-RSH-CAM's by our DFT code. These values leave out spin–orbit coupling, which hardly changes the ground state's gap. DD-RSH-CAM's share of exact exchange falls from 100% at short range to 31% at long range, which is the inverse of the crystal's electronic permittivity, and is half way between at 0.4 Å.", "The remaining notes are on the crystal's structure and ground state.", "The gap in r²SCAN is typically 20 to 30% too narrow, by our tests."], "caution": "Some of these results are doubtful; see the notes after them.", "values": {"host_band_gap_eV": 5.37, "stable_charges": [2, 0], "further_charges_may_be_stable": true, "transition_levels": [{"charges": "+2/0", "above_valence_band_eV": 2.15, "below_conduction_band_eV": 3.22}]}, "structure": {"cell": {"a": 9.347, "b": 13.526, "c": 11.18}, "sites": [["Mg", "8f", 0.2487, 0, 0], ["Mg", "8g", 0.25, 0.0657, 0.25], ["Mg", "8g", 0.25, 0.6452, 0.25], ["Mg", "8i", 0.2039, 0.25, 0.0252], ["B", "4e", 0, 0.25, 0.8463], ["B", "8h", 0, 0.0443, 0.6481], ["B", "8h", 0, 0.1138, 0.0994], ["N", "8i", 0.1425, 0.25, 0.8492], ["N", "16j", 0.1424, 0.0432, 0.65], ["N", "16j", 0.1431, 0.1152, 0.0972], ["I", "4e", 0, 0.25, 0.4031]], "relaxed_in": "r²SCAN", "starting_structure": "a measured one from the Crystallography Open Database"}, "ground_state": {"method": "r²SCAN", "program": "our DFT code", "energy_above_hull_meV_per_atom": 13, "magnetic_order": "none"}, "notes_on_the_results": {"notes": ["Charges from +2 to 0 were calculated, in a supercell of 96 atoms whose images lie 9.9 Å apart. There, at one mean-value k-point, away from Γ, VASP relaxed 15 defect structures with PBEsol, and then, with r²SCAN, the best at each charge that the defect held. A relaxation stops, often at its first step in the second functional, once it is predicted to gain under 4 meV more in the first or 8 meV in the second, and that gain is counted. One that runs out of steps may have up to 50 meV left. The size correction (after Kumagai and Oba) uses a static permittivity of 5.2 to 7.2 by axis. Of three sites it is on the one that is lowest at a charge of +2, by 0.25 and 0.87 eV in PBEsol. Its other charges were started only there, and on another site its levels may differ.", "As the Fermi level rises through the gap, the defect's charge goes from +2 to 0. (+2/0) lies 2.15 eV above the valence-band top and 3.22 eV below the conduction-band bottom. It takes more than one electron at once (negative U), and there the charge +1 lies 0.29 eV higher. No negative state was found to be stable in the gap.", "Counting from the valence-band top, the study from r²SCAN's energies, in HSE06's gap of 3.9 eV, has (+2/0) at 1.09 eV. That puts (+2/0) 2.84 eV below HSE06's conduction-band bottom.", "At a charge of +2, it has 1 B at 2.04 Å and 2 Mg at 2.66 to 2.97 Å, where N had 1 B at 1.34 Å and 2 Mg at 2.08 Å, and lies 0.6 Å off the site, and one Mg atom has moved 1.4 Å away from the defect's site. At a charge of 0, it has 3 Mg at 2.65 to 3.03 Å, 2 B at 3.08 to 3.12 Å and 1 N at 3.10 Å, where N had 1 B at 1.34 Å and 2 Mg at 2.08 Å, and lies 2.0 Å off the site, and one I atom has moved 1.2 Å away from the defect's site.", "At a charge of +1, DD-RSH-CAM leaves a force of 0.7 eV/Å, net of any in the perfect cell, on an atom of a localised state that misses being stable by 0.29 eV, so that state might gain up to some tenths of an eV by relaxing.", "No run was made at a negative charge, since the search stops where PBEsol shows no level of the defect's own for more electrons, so such a state isn't ruled out.", "At a charge of 0 it has moved so far that it is really an interstitial beside a vacancy. Only the nearest neighbours are listed, so longer bonds may be left out."], "on_the_method": {"known_error": "This sort of defect wasn't checked systematically, but donors' levels deeper than 0.1 eV were 0.4 eV from measured ones on average, and anion vacancies' 0.2 eV."}}, "run_times": {"this_property": ["Our DFT code, r²SCAN DFPT permittivity and Born charges with their ground state (48 atoms, 16 k-points, further k-points of its own for the field's response): 1.8 min on 16 vCPUs (Intel Xeon).", "Our DFT code, RPA@r²SCAN dielectric matrix at one q-point with its ground state (48 atoms, 1 k-point, 2,948 empty bands, 100 eV screening cutoff): 2.1 min on 16 vCPUs (AMD EPYC).", "Our DFT code, DD-RSH-CAM single point (48 atoms, 2×2×2 k-mesh): 5.3 min on 16 vCPUs (Intel Xeon).", "Our DFT code, HSE06 single point (48 atoms, 2×2×2 k-mesh): 2.1 min on 16 vCPUs (Intel Xeon).", "Our DFT code, r²SCAN single point with band energies (48 atoms, 3×3×3 k-mesh, bands at 4 k-points): 8 s on 16 vCPUs (AMD EPYC).", "Our DFT code, r²SCAN DFPT Γ-point phonons, permittivity and Born charges with their ground state (48 atoms, 16 k-points, further k-points of its own for the field's response): 1.8 min on 16 vCPUs (AMD EPYC).", "pydefect, finite-size charge corrections, 13 runs: 2 to 3 s each on 4 vCPUs, summing to 34 s.", "Its runs, timed or not, include those on the perfect crystal, and the semilocal search for the defect's structures."]}}